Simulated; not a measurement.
{"formula": "Li5PuO6", "space_group": "C2/m", "property": "relaxed structure and formation energy", "method": {"name": "r²SCAN+U (U = 1 eV on Pu)", "program": "dft", "known_error": "On 18 oxides and halides of Np and Pu in our tests, each left out of the fit of its elements' energies, it missed measured formation enthalpies by 0.04 eV per atom on average, but, partly against estimated enthalpies, it put some halides 0.05 to 0.27 too low."}, "notes": ["A learned potential took the relaxation's first steps, and DFT finished it. No distortion of lower symmetry was looked for, except any that an order of spins or orbitals brings, so the crystal may be unstable against one.", "The values with spin–orbit coupling rest on a further run, with no atom moved and the spins started along c. All the others leave it out.", "The hull is built from a list of measured and predicted phases of these elements, in the same method. Most of those were relaxed by a learned potential and then loosely by DFT, which in a few left the potential's cell as it was.", "The energies of the metals with a U, and of O₂, F₂ and Cl₂, each have a shift that is fitted to measured formation enthalpies.", "The density takes Pu's mass number as 244.", "A label such as Li1 counts that element's sites, in the structure's order.", "The formation energy is relative to bcc Li, Pu's fitted energy and O₂'s fitted energy.", "Our list of phases has no other structure of this formula, so none was compared.", "The moments on plutonium are the spins alone, without the orbital moment, which opposes the spin and is usually as large or larger. The real moments on plutonium, and their order, may be quite different, or they may vanish.", "Plutonium has no stable isotope, so this crystal is radioactive.", "Its gap is called direct or indirect in the zone of the magnetic cell, which is twice as large as the crystal's primitive cell and folds its bands.", "The formation energy isn't corrected for spin–orbit coupling.", "In our tests on NpO₂ and PuO₂, the gap in r²SCAN+U was 0.9 to 1.4 eV too narrow (against the measured gaps in McCleskey et al., J. Appl. Phys. 113, 013515, 2013).", "With spin–orbit coupling a gap in r²SCAN+U is usually too narrow, so it needn't be nearer the real one than the gap without.", "r²SCAN+U can choose the wrong magnetic order, or give one to a crystal that really has none."], "caution": "Some of these results are doubtful; see the notes after them.", "structure": {"cell": {"a": 5.174, "b": 8.988, "c": 5.134, "beta": 109.42}, "sites": [["Li", "2a", 0, 0, 0], ["Li", "4g", 0, 0.3191, 0], ["Li", "4h", 0, 0.1675, 0.5], ["Pu", "2d", 0, 0.5, 0.5], ["O", "4i", 0.2639, 0, 0.7301], ["O", "8j", 0.2375, 0.3422, 0.7425]], "relaxed_in": "r²SCAN+U (U = 1 eV on Pu)", "before_relaxation": {"source": "a calculated one from the Alexandria database", "space_group": "C2/m", "cell": {"a": 5.256, "b": 9.089, "c": 5.215, "beta": 109.76}, "sites": [["Li", "2a", 0, 0, 0], ["Li", "4g", 0, 0.3215, 0], ["Li", "4h", 0, 0.1669, 0.5], ["Pu", "2d", 0, 0.5, 0.5], ["O", "4i", 0.2656, 0, 0.7296], ["O", "8j", 0.2364, 0.3429, 0.7415]]}}, "values": {"formation_energy_eV_per_atom": -2.348, "energy_above_hull_meV_per_atom": 0, "band_gap_eV": 2.06, "gap_is_direct": false, "least_direct_gap_eV": 2.19, "density_g_per_cm3": 5.53, "volume_Å3_per_atom": 9.38, "magnetic_order": "antiferromagnetic", "kind_of_order_is_decided_in_this_method": false, "net_moment_μB_per_formula_unit": 0.0, "band_gap_with_spin_orbit_eV": 1.81, "dimensions_of_bonding": 3, "is_polar": false, "nearest_neighbours_Å": {"Pu–O": 1.96, "Li–O": 2.09}, "neighbours": {"Li1": "6 O (4 at 2.10 and 2 at 2.25 Å) [LiO₆ octahedron, angles 85 to 95°]", "Li2": "6 O (2 at 2.09, 2 at 2.12 and 2 at 2.22 Å) [LiO₆ octahedron, angles 81 to 94°]", "Li3": "6 O (2 at 2.11, 2 at 2.12 and 2 at 2.13 Å) [LiO₆ octahedron, angles 83 to 94°]", "Pu": "6 O (2 at 1.96 and 4 at 2.01 Å) [PuO₆ octahedron]", "O1": "1 Pu at 1.96 Å and 5 Li (2 at 2.11, 2 at 2.22 and 1 at 2.25 Å)", "O2": "1 Pu at 2.01 Å and 5 Li at 2.09 to 2.13 Å"}, "shortest_distances_of_other_pairs_Å": {"Li–Li": 2.87, "Li–Pu": 2.98}, "lowest_mixture_of_other_formulas": [{"formula": "Li4PuO5", "space_group": "I4/m", "share_of_atoms": 0.833, "formation_energy_eV_per_atom": -2.452, "structure_is_by_analogy": true}, {"formula": "Li2O2", "space_group": "P6_3/mmc", "share_of_atoms": 0.167, "formation_energy_eV_per_atom": -1.602, "structure_is_from": "the Materials Project"}], "energy_above_that_mixture_meV_per_atom": -37}, "notes_on_the_results": {"notes": ["Through their 6 O, Li1 and Li2 each share edges with 10 Li and 2 Pu, and corners with 4 Li (Li–O–Li 171 to 175°) and 2 Pu. Through its 6 O, Li3 shares edges with 9 Li and 3 Pu, and corners with 6 Li (Li–O–Li 171 to 175°). Through its 6 O, Pu shares edges with 12 Li, and corners with 6 Li.", "The relaxed crystal is itself among the listed phases, one from Alexandria.", "The magnetic order is undecided, since the lowest states are too close to rank with confidence.", "The gap depends on the order: in r²SCAN+U and on the same k-points, another state, with a net moment of 1.0 μB per formula unit, has a gap that is 0.11 eV narrower.", "Occupations of the f shells' natural orbitals, out of 1 for each spin, with U = 1 eV on Pu: Pu, majority 0.99, 0.54, 0.51, 0.50, 0.22 × 2, 0.21 and minority 0.40, 0.35 × 2, 0.20 × 2, 0.19, 0.01. These 5f orbitals are found without spin–orbit coupling, which would mix them, so the real states are combinations of them.", "The electrons with a U may settle in several states, and this is the lowest that a search found in this cell."]}, "run_times": {"relaxation_and_ground_state": ["The learned potential PET-OMat, first guess at the structure, which DFT may not use (12 atoms): 10 s on 4 vCPUs (AMD EPYC).", "r²SCAN+U single point, 10 runs: from 7 s (12 atoms, 60 k-points, spin-polarised, light settings) to 31 s (12 atoms, 100 k-points, spin-polarised) on 4 vCPUs, summing to 2.5 min.", "r²SCAN+U single point, 5 runs (spin-polarised): from 5 s (24 atoms, 32 k-points, light settings) to 24 s (12 atoms, 392 k-points) on 16 vCPUs, summing to 76 s.", "r²SCAN+U search for the lowest filling of the orbitals, 2 runs (spin-polarised, light settings): 7 s (24 atoms, 12 k-points) and 33 s (12 atoms, 3×3×3 k-mesh) on 4 vCPUs (AMD EPYC).", "r²SCAN+U relaxation (12 atoms, 100 k-points, spin-polarised, 7 steps): 19 s on 16 vCPUs (AMD EPYC).", "r²SCAN+U single point with band energies, 4 runs (24 atoms, spin-polarised): from 14 s (196 k-points, bands at 33 k-points) to 30 s (196 k-points, bands at 79 k-points) on 16 vCPUs, summing to 72 s.", "r²SCAN+U+SOC single point with band energies, 2 runs (24 atoms, 30 k-points): 42 s (bands at 12 k-points) and 11 min (with a search for the band edges over many further k-points) on 16 vCPUs.", "Together these used 4.0 vCPU-hours."]}}